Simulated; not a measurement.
{"formula": "KBC4N4", "space_group": "I4_1/a", "property": "lattice thermal conductivity", "of": {"temperature_K": 600}, "method": {"name": "the phonons' Boltzmann equation with three-phonon, four-phonon and isotope scattering, and wave-like tunnelling between branches, on forces from r²SCAN", "program": "The DFT code, phono3py 4.13 and FourPhonon 1.3, with our own scripts for the force constants", "known_error": "In our tests near 300 K, some in PBEsol, crystals that were too anharmonic for this method or had imaginary modes came out at 0.3 to 4 times the measured value."}, "notes": ["The crystal is taken as perfectly ordered, and any mixing of its elements on one kind of site, as in a solid solution, would usually lower the conductivity, and greatly if their masses differ widely.", "Wavevectors q are in the reciprocal axes of the conventional cell.", "The remaining notes are on the crystal's structure and ground state.", "The gap in r²SCAN is typically 20 to 30% too narrow, by our tests."], "caution": "Some of these results are doubtful; see the notes after them.", "values": {"conductivity_W_per_m_K": null}, "structure": {"origin_choice": 2, "cell": {"a": 6.992, "c": 14.18}, "sites": [["K", "4a", 0, 0.25, 0.125], ["B", "4b", 0, 0.25, 0.625], ["C", "16f", 0.1075, 0.0974, 0.6883], ["N", "16f", 0.1872, 0.4845, 0.2672]], "relaxed_in": "r²SCAN", "starting_structure": "a calculated one from the Materials Project"}, "ground_state": {"method": "r²SCAN", "program": "dft", "energy_above_hull_meV_per_atom": 403, "magnetic_order": "none"}, "notes_on_the_results": {"notes": ["The conductivity isn't settled, since at 600 K the calculated widths of its phonons are on average 84.9% of their frequencies, counting none as over 100%, and we trust this perturbation theory only up to 8%. Without four-phonon scattering, whose calculated rates are unsure once they are so high, the mean width would be 10.7%. The fitted force constants give no imaginary phonon.", "The solution itself came to 3.05 W/(m K), as a mean over directions. That and the figures below may be far off, and count as no values. In our tests, crystals that were too anharmonic mostly came out at 0.4 to 0.9 times their measured conductivities, but CuI at 4 times. The force constants were fitted to the forces in 70 randomly displaced supercells, with Born charges found by perturbation theory with r²SCAN.", "By direction, the solution came to 3.18 W/(m K) in the plane of a and b, and 2.78 along c.", "The heat capacity is 1.95 MJ/(m³ K). In displacements as large as classical thermal motion's, the cubic forces are 23% of the harmonic ones. The strongest bonds set that figure, which says little of a loosely held atom. Over all the modes, most of which carry little heat, the phonons' widths are on average 84.9% of their frequencies, and would be 10.7% without four-phonon scattering. Four-phonon collisions make 66% of the scattering of those that carry the heat.", "Half of the heat is carried by phonons below 33 cm⁻¹, and nine tenths below 70, in a spectrum that reaches 2297 and whose widest gap runs from 964 to 2292. Half is carried by free paths of over 0.98 nm, in modes that hold 0.49% of the heat capacity. Half is carried by phonons that are faster than 2.1 km/s, and half by those that live longer than 0.39 ps. These medians follow whichever modes still carry the heat, so more scattering can raise them.", "By frequency, 11% of the heat is carried below 20 cm⁻¹, and from there, in steps of 10 cm⁻¹, the shares are 34, 21, 12, 7, 4, 4 and 2%, with 4% above 90. By branch, counted from the lowest at each wavevector, the first 6 carry 23, 34, 30, 2, 2 and 1%, and the other 54 together 8%.", "These are the 8 modes with the largest shares of the heat on this mesh of 294 wavevectors, each with its number of equivalent wavevectors, its frequency, speed and lifetime, and their joint share: branch 3 at q = (1/7, 0, 0), ×4, 25 cm⁻¹, 3.7 km/s, 0.91 ps, 9.3%; branch 3 at q = (1/7, 0, 1/3), ×8, 38 cm⁻¹, 3.4 km/s, 0.31 ps, 4.9%; branch 2 at q = (1/7, 1/7, 1/3), ×8, 28 cm⁻¹, 2.1 km/s, 0.76 ps, 4.4%; branch 2 at q = (1/7, 0, 0), ×4, 15 cm⁻¹, 2.1 km/s, 1.3 ps, 4.3%; branch 1 at q = (1/7, 0, 0), ×4, 13 cm⁻¹, 2.4 km/s, 1.0 ps, 4.2%; branch 2 at q = (1/7, 0, 1/3), ×8, 23 cm⁻¹, 2.2 km/s, 0.58 ps, 3.9%; branch 2 at q = (1/7, 1/7, 0), ×4, 21 cm⁻¹, 2.5 km/s, 0.85 ps, 3.6%; branch 3 at q = (0, 0, 1/3), ×2, 29 cm⁻¹, 3.5 km/s, 0.61 ps, 3.5%. The modes nearest Γ also stand for the longer waves that the mesh misses, so their shares, and those of the lowest frequencies, depend on the mesh. The four-phonon rates are sampled at random, so the lifetime and share of a mode that is scattered mostly that way can be far off.", "It would be 3% higher without four-phonon scattering, the same with one isotope of each element, and the same by relaxation times, which treat every collision as resisting the flow. Tunnelling between modes gives 99% of it, or 3.0 W/(m K), which is left out of the shares of the heat above. In grains of 100 nm, whose walls scatter every phonon, it is 3.05 W/(m K), or 100% as much. That includes 3.0 W/(m K) of tunnelling, which was calculated again with the walls' scattering added to the modes' widths. Of the heat in those grains, tunnelling aside, half is carried below 34 cm⁻¹ and nine tenths below 70, and the lowest three branches carry 86%. With tunnelling, the conductivity within such a grain is 3.18 W/(m K) along a, 3.18 along b and 2.78 along c. Tunnelling isn't calculated again for the mean values without four-phonon scattering and with one isotope of each element, but is held at 3.0 W/(m K).", "By the fitted force constants, the lowest optical mode at Γ is 72 cm⁻¹, with 60% of its kinetic energy on N, 21% on C and 17% on K; and the lowest mode of the waves that double the cell, at the zone-boundary point q = (0, 0, 1), is 40 cm⁻¹, moving the atoms mostly perpendicular to c, with 43% of its kinetic energy on N, 32% on K and 21% on C. Under 40 cm⁻¹ the fit can be off by tens of cm⁻¹, and can hide a weak instability. A mode can be low because its atoms are heavy, so these shares needn't show which atom is held most loosely.", "At 600 K its phonons are strongly damped. Heat then also shifts their frequencies, which is left out, and can change the value by a third or more. The widths and the four-phonon share may be too high, and the conductivity too low, since the crystal has stiff bonds, with phonons up to 2297 cm⁻¹, and where such bonds swing, as in a molecular ion, this method can overstate four-phonon scattering.", "A separate calculation of its harmonic spectrum, by frozen waves, found no imaginary mode at its own wavevectors."]}, "run_times": {"this_property": ["Drawing of randomly displaced supercells: 3 s on 4 vCPUs (AMD EPYC).", "r²SCAN single point, 50 runs: from 6 s (100 atoms, 2 k-points) to 30 s (100 atoms, 6 k-points) on 16 vCPUs, summing to 12 min.", "r²SCAN single point, 24 runs: from 10 s to 25 s (both of those: 60 atoms, 4 k-points) on 4 vCPUs, summing to 7.0 min.", "r²SCAN DFPT permittivity and Born charges with their ground state (20 atoms, 32 k-points, further k-points of its own for the field's response): 9 s on 16 vCPUs (Intel Xeon).", "phono3py and FourPhonon, phonon Boltzmann transport with three-phonon scattering and randomly sampled four-phonon processes, after a fit of force constants to given forces (20 atoms, 294 three-phonon q-points): 4.1 min on 16 vCPUs (AMD EPYC).", "Together these used 4.8 vCPU-hours."]}}